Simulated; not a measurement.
{"fragment": "SiHCl2", "formula": "SiHCl2", "covered_by": "Cl*, 14 in the cell, or 8.8 a nm²", "face": "MnP-type RhSi(011)", "about": "Part of a network of reactions for the thermal atomic layer deposition of RhSi on itself. The slab was cut from the crystal at rev-vdW-DF2's lattice (a = 5.570, b = 3.107, c = 6.393 Å), and is 7.0 Å thick, with its lowest 50% of atoms held and Si outermost. In rev-vdW-DF2 it had the lowest surface energy of 38 endings of 9 low-index faces that aren't polar, each in its smallest cell, at chemical potentials midway between those of the film's equilibria with its two neighbouring solids. In rev-vdW-DF2's tests of this slab with Cl, CO and an adatom, a finer k-mesh than the energies' moved an energy of adsorption by up to 0.02 eV (1.2%), and more held layers by 0.05 eV (3.8%), where the percentages are of those energies' mean size. The film is taken to be this form of the crystal, though it may grow in another, or be amorphous.", "method": "Plane-wave PAW DFT in our DFT code. rev-vdW-DF2 made the structures and vibrations, from starts that learned potentials proposed, and r²SCAN+rVV10, optB88-vdW and RPBE are single points on those structures. optB88-vdW is close kin to rev-vdW-DF2, so their agreement shows little. RPBE has no dispersion, so it binds large fragments too weakly, to the slab and to each other. A star marks what is adsorbed. Energies are electronic, with no zero-point energy unless they say so. PET-MAD ran with D3 dispersion. The slab is Rh48Si48, with its lowest 48 atoms held, in a cell of 1.58 nm² by 25 Å, with a dipole correction. Its k-mesh is 2×2 shifted for structures and 2×2 shifted for energies, which are extrapolated from a Gaussian smearing of 0.2 eV. Each energy had a search for lower electronic states. rev-vdW-DF2's also tested for a magnet, and the other methods have spin only where it found one. In a bond or a structure the slab's atoms are marked (s) and the layer's (l), and z is from the slab's highest atom under the layer alone. Atoms count as bonded within 1.22 times the sum of their covalent radii plus 0.1 Å, and hollows of different stacking aren't told apart. Wavenumbers are with the slab held still, so by the reduced mass the stretch of a bond to one of its atoms is too low, by up to about half where that atom is much the lighter. The layer is held still too, so the stretch of a heavy atom's bond to one of its light atoms can be several times too low. The layer's copies are spectators, and whatever the equation names is added to them. Every structure has that same count, which stay whole on the slab but are arranged anew, and its energy is taken against the layer alone, as its own search arranged it, which needn't be the lowest way. What is added can squeeze the spectators into the rest of a small cell, which can cost more than on a wide face at this coverage. Only a metal atom that is added, bare or in a complex, may bond to spectators, and not if one of its ligands is their like. Any other bond to one counts as another species, and so as another step. Whether such a layer would form, or last at a process's temperature, isn't tested here.", "the_layer_alone_in_rev-vdW-DF2": {"copies_by_their_bonds": {"Cl to 1 Si": 8, "Cl to 2 Rh": 6}}, "known_errors": ["Against 9 binding energies of H, O and small molecules on Ru, Rh and Ir, derived from measurements, the mean absolute error was 0.33 eV (29% of the mean size) in rev-vdW-DF2, 0.49 (43%) in r²SCAN+rVV10, 0.33 (29%) in optB88-vdW and 0.29 (25%) in RPBE. In rev-vdW-DF2, all of them were too strong. RPBE's error is mostly that of NH₃ and two alkanes, which it binds too weakly or not at all. In rev-vdW-DF2, 7 differences between them of over 0.2 eV (0.61 on average) were 25% off, and 100% had the right sign. So rev-vdW-DF2 missed our pass mark (0.2 eV and 25%, with differences under 50% off and 85% right in sign). Trends between faces are barely tested. No measured case had a halogen, a precursor or a large ligand, or was on Mo or a compound.", "That check is of clean faces. Among spectators only two values were checked, water's binding among O on Ru and CO's barrier to burning among O on Rh (with 0.44 of a layer, against the measured 0.5), and the mean absolute error was 0.18 eV (20% of the mean size) in rev-vdW-DF2, 0.33 (37%) in r²SCAN+rVV10, 0.18 (21%) in optB88-vdW and 0.27 (30%) in RPBE. These are too few for a pass.", "A lower arrangement may exist. A fragment that is no step's reactant has seldom had such a start.", "Of 161 random states and tops on covered faces, a search twice as long from another seed found one lower by over 0.1 eV for 29 (18%), by 1.12 eV at most, and only a higher one for 25. It found one for 1 of the 2 that had none.", "In 14 random cases with no spin in the narrower cells, VASP's r²SCAN+rVV10 gave the saddles' heights over their two ends within 0.008 eV of this program's on average (1.0% of their mean size), and 0.04 eV at worst."], "search": "The learned potential PET-MAD relaxed 64 starts, and then 32 changes to the lowest. Some were set aside, as it bonded to a spectator (20 starts); a spectator rose out of contact with the slab (2 starts); it broke up (1 start). Another learned potential relaxed the lowest again. DFT relaxed 4 of the proposed structures.", "reaction": "2 HCl(g) + SiH4(g) → SiHCl2* + 2.5 H2(g)", "its_energy_eV": {"covered": {"rev-vdW-DF2": -1.96, "r²SCAN+rVV10": -2.06, "optB88-vdW": -1.87, "RPBE": 0.0, "range": "2.06 eV, 140% of their mean size (0.19 eV without RPBE)", "signs": "too near zero to tell"}, "clean": {"rev-vdW-DF2": -3.05, "r²SCAN+rVV10": -3.23, "optB88-vdW": -3.02, "RPBE": -2.01}}, "rise_from_the_clean_face_eV": {"rev-vdW-DF2": 1.08, "r²SCAN+rVV10": 1.17, "optB88-vdW": 1.15, "RPBE": 2.01, "range": "0.93 eV, 69% of their mean size (0.09 eV without RPBE)", "signs": "agree"}, "in_rev-vdW-DF2": {"bonded": "Cl to 1 Si; Si to 2 Rh; H to 1 Rh", "bonded_on_the_clean_face": "Cl to 1 Si; Si to 2 Rh; H to 1 Rh", "bonds_to_the_slab_Å": {"Cl1–Si(s)": [2.23], "Si2–Rh(s)": [2.32, 2.52], "H3–Rh(s)": [1.83]}, "own_bonds_Å": {"Cl1–Si2": 2.35, "Si2–H3": 1.61, "Si2–Cl4": 2.04}, "bader_charge_e": 0.08, "bader_charges_e": {"Cl1": -0.67, "Si2": 1.91, "H3": -0.47, "Cl4": -0.68}, "work_function_eV": {"the_layer_alone": 6.07, "with_it": 5.82}, "to_the_nearest_spectators_Å": ["H3–Cl(l) 2.63", "Cl1–Cl(l) 3.19", "Cl4–Cl(l) 3.28"], "structure_Å": "Cl1 0.00 0.00 1.95; Si2 -0.45 2.15 1.12; H3 -2.05 2.12 0.99; Cl4 -0.28 2.98 2.98; Si(s) 0.30 -0.38 -0.23; Rh(s) 0.53 1.95 -0.98; Rh(s) -2.07 2.96 -0.63; Cl(l) -4.42 2.47 2.09; Cl(l) -2.99 -0.61 1.00; Cl(l) -2.20 5.49 2.11"}, "doubts": ["Some of these results are doubtful; see the notes after them."], "notes_on_the_results": {"doubts": ["In rev-vdW-DF2 1 of 4 starts of SiHCl2* didn't stay as they were. The lowest of those became SiHCl* + Cl*, 0.18 eV above the given state, which may be short-lived.", "In rev-vdW-DF2 4 of 5 starts of SiHCl2* on the clean face didn't stay as they were. The lowest of those became SiHCl* + Cl*, 0.38 eV below the given state, which may be short-lived."]}, "run_times": ["a search for a fragment's layers with the learned potential PET-MAD (116 atoms): 2,883 s on 16 vCPUs (AMD EPYC).", "anneals by molecular dynamics, and relaxations with a learned potential, and not DFT (110 atoms): 41 s on one shared H100.", "relaxations with a learned potential, and not DFT, 2 runs (110 to 114 atoms): 1 to 2 s each on one shared H100.", "rev-vdW-DF2 relaxation of a slab in our DFT code, 9 runs (110 to 114 atoms): 65 to 257 s each on 16 vCPUs (AMD EPYC, Intel Xeon).", "rev-vdW-DF2 single point on a slab in our DFT code, with a search for lower electronic states, 4 runs (110 to 114 atoms): 44 to 315 s each on 16 vCPUs (AMD EPYC, Intel Xeon).", "a search for a fragment's poses with the learned potential PET-MAD (100 atoms): 365 s on 16 vCPUs (Intel Xeon).", "a search for a fragment's poses among spectators with the learned potential PET-MAD (114 atoms): 247 s on 16 vCPUs (AMD EPYC).", "r²SCAN+rVV10 single point on a slab in our DFT code, with a search for lower electronic states, 2 runs (110 to 114 atoms): 195 to 350 s each on 16 vCPUs (Intel Xeon).", "optB88-vdW single point on a slab in our DFT code, with a search for lower electronic states, 2 runs (110 to 114 atoms): 54 to 144 s each on 16 vCPUs (Intel Xeon).", "RPBE single point on a slab in our DFT code, with a search for lower electronic states, 2 runs (110 to 114 atoms): 61 to 72 s each on 16 vCPUs (Intel Xeon).", "rev-vdW-DF2 force constants of an adsorbate by finite differences in our DFT code (114 atoms): 546 s on 16 vCPUs (AMD EPYC)."]}